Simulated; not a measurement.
{"formula": "WMo2", "space_group": "Cmmm", "property": "plasma frequency and Fermi velocity", "method": {"name": "r²SCAN", "program": "The DFT code and BoltzTraP2 26.3.1", "known_error": "In our tests on 28 metals, its plasma frequencies missed the measured ones by 13% in the median and were mostly too high, most of all in the magnets Fe and FeSn, at 1.7 and 2.6 times the measured."}, "notes": ["The sums over the Fermi surface are at 300 K, without spin–orbit coupling. The plasma frequency is Drude's, unscreened. All electrons are taken to have one mean free path λ, which isn't calculated. Correlations that make electrons heavier are left out."], "caution": "Some of these results are doubtful; see the notes after them.", "structure": {"cell": {"a": 4.465, "b": 13.39, "c": 3.156}, "sites": [["W", "4i", 0, 0.3333, 0], ["Mo", "2a", 0, 0, 0], ["Mo", "2c", 0.5, 0, 0.5], ["Mo", "4j", 0, 0.1665, 0.5]], "relaxed_in": "r²SCAN", "starting_structure": "a calculated one from the Alexandria database"}, "values": {"plasma_frequency_eV": 7.34, "rms_fermi_velocity_1e5_m_per_s": 7.94, "resistivity_times_mean_free_path_1e-16_ohm_m2": 7.62, "lowest_plasma_frequency_eV": 7.14, "highest_plasma_frequency_eV": 7.48, "resistivity_times_mean_free_path_along_best_axis_1e-16_ohm_m2": 7.28, "resistivity_times_mean_free_path_along_worst_axis_1e-16_ohm_m2": 8.18}, "ground_state": {"method": "r²SCAN", "program": "dft", "energy_above_hull_meV_per_atom": 2, "magnetic_order": "none"}, "notes_on_the_results": {"notes": ["The plasma frequency is 7.48 eV along c, 7.41 along a and 7.14 along b, with a root mean square of 7.34. On their own k-mesh, these sums have 0.51 states per eV and atom at the Fermi level.", "The resistivity times λ is 7.28 × 10⁻¹⁶ Ω m² along c, 7.45 along a and 8.18 along b, with a harmonic mean of 7.62.", "A check of the slopes at some points suggests that the interpolation makes the plasma frequency about 3% too low."]}, "run_times": {"this_property": ["r²SCAN single point with band energies, 6 runs (6 atoms, 432 k-points): from 19 s to 33 s (both of those: bands at 320 k-points) on 4 vCPUs (Intel Xeon), summing to 2.5 min.", "r²SCAN single point with band energies, 18 runs (6 atoms, 432 k-points): from 10 s (bands at 351 k-points) to 34 s (bands at 1,540 k-points) on 16 vCPUs (Intel Xeon), summing to 5.5 min.", "BoltzTraP2, band interpolation and Boltzmann transport, 4 runs (6 atoms, 10 bands): from 19 s (149 irreducible k-points) to 58 s (2,356 irreducible k-points) on 4 vCPUs (AMD EPYC), summing to 2.2 min.", "BoltzTraP2, band interpolation and Boltzmann transport, 2 runs (6 atoms, 10 bands): 2.4 min (6,591 irreducible k-points) and 13 min (13,860 irreducible k-points) on 32 vCPUs (Intel Xeon).", "Together these used 10 vCPU-hours."]}}